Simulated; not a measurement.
{"material": "amorphous Hf₀.₇Nb₀.₃O₁.₅₆N₀.₃₉ on SiGe₃", "family": "amorphous insulators on silicon, germanium and other cubic channels", "design": {"channel": "SiGe3", "host": "Hf", "guest": "Nb", "share": 0.3, "nitrogen": 0.2}, "what": "one periodic stack of amorphous Hf₀.₇Nb₀.₃O₁.₅₆N₀.₃₉ and SiGe₃(001), with two interfaces", "formula": "Hf28Nb12Ge64N18O75Si24", "method": "A stack is periodic, with two abrupt interfaces on SiGe₃(001), and has no native oxide, interlayer, hydrogen or fixed charge. The insulator has just enough extra anions to take the electrons of the faces' cut bonds. The channel is an unstrained, ordered cell of eight atoms, and not a random alloy. The insulator was melted and quenched between the faces by the learned potential PET-MAD, with every mass set to 25 u, under restraints that keep the channel whole, its back bonds free of anions, the anions apart and the film unpolarised. Then r²SCAN relaxed it for up to about eight steps at one k-point, with the channel's inner planes held, and lined up the two sides by the potentials at their atoms. The insulator's edges are medians over 6 cells of the glass alone, which PET-MAD quenched and r²SCAN relaxed. They are from PBE0 with 1/ε∞ of exact exchange, in one snapshot of PET-MAD's zero-point and 300 K vibrations. The channel's edges are HSE06's at r²SCAN's lattice, with the valence edge raised as spin–orbit coupling raises r²SCAN's. The code is our DFT code, but for the channel's lattice and spin–orbit shift and the glass's ε∞, which are VASP's.", "check_against_measurements": {"summary": "This method failed its check, against internal photoemission from one group on 12 channels and photoemission from seven groups on silicon. Between channels, a change in the insulator's conduction edge over the channel's valence edge was 0.68 eV off (root mean square), where 0.5 was allowed and predicting no change gives 0.70. A change of insulator was 0.69 eV off for electrons, against 0.64, and 0.87 for holes, against 0.92. Without silica, both were about twice as far off as predicting no change. Against internal photoemission, the conduction edges of insulators other than silica lay 0.5 eV too low on silicon, on average, and 0.5 eV too high on germanium. Barriers for holes were 0.7 eV too high on average, and Al₂O₃'s and HfO₂'s on silicon 0.9 to 2.3 eV too high. Nine of the alloy channels weren't compared, SiGe among them. The channel's gap, which the barrier for electrons subtracts, is unchecked, as are the density, the permittivity and the bonds.", "properties": {}}, "caveats": ["The potential feels no long-range field, and it sets where the ions near the interface end up, and so the interface's dipole. Melting eight pairs again in r²SCAN moved their mean barriers by up to 0.7 eV, and the standard errors leave that out.", "A stack has a gap if r²SCAN gives it over 0.3 eV at its one k-point. The others are averaged in, and the mean is unsound if they are the majority.", "By our own rule, a cell is partly crystallised if its cations' strongest Bragg peak is over half a perfect crystal's. Glassy ones have 0.15 to 0.4 of it, and some lie between.", "The hybrid's gaps of these glasses can miss those of real films by about 2 eV either way. Silica's is 9.9 eV against a measured 8.9 (Afanas'ev and Stesmans, 2000)."], "this_stack": {"electron_barrier_ev": 0.627, "hole_barrier_ev": 2.658, "r2scan_gap_at_one_k_point_ev": 0.566}, "mean_of_all_stacks": {"electron_barrier_ev": 0.993, "hole_barrier_ev": 2.296, "percent_with_a_gap": 100.0}, "partly_crystallised": false, "strongest_bragg_peak_of_the_cations": 0.273, "mean_atom_of_the_channel_faces": {"bonds_to_insulator_anions": 2.0, "bonds_to_insulator_cations": 0.125, "bonds_along_the_face": 0.0, "share_with_under_four_bonds": 0.062}, "largest_force_left_ev_angstrom": 0.117, "quench_ps": 13.8, "structure_from_learned_potential": {"lattice_angstrom": [[11.229, 0.0, 0.0], [0.0, 11.229, 0.0], [0.0, 0.0, 31.397]], "sites_fractional": [["Ge", 0.0082, 0.9931, 0.4425], ["Ge", 0.2117, 0.2004, 0.4483], ["Ge", 0.0411, 0.5274, 0.4579], ["Ge", 0.2466, 0.7235, 0.4268], ["Ge", 0.5233, 0.0005, 0.4379], ["Ge", 0.7336, 0.2257, 0.439], ["Ge", 0.5186, 0.4796, 0.4599], ["Ge", 0.7897, 0.8035, 0.4515], ["Ge", 0.3688, 0.1159, 0.4016], ["Ge", 0.4047, 0.6057, 0.3993], ["Ge", 0.8836, 0.1192, 0.398], ["Ge", 0.875, 0.625, 0.4125], ["Si", 0.1302, 0.3746, 0.408], ["Si", 0.1279, 0.875, 0.3959], ["Si", 0.6224, 0.3774, 0.4013], ["Si", 0.6486, 0.8778, 0.3964], ["Si", 0.25, 0.9981, 0.3554], ["Si", 0.2512, 0.4971, 0.3598], ["Si", 0.7569, 0.0047, 0.3541], ["Si", 0.7514, 0.5027, 0.3614], ["Ge", 0.006, 0.2591, 0.3592], ["Ge", 0.9947, 0.7433, 0.3591], ["Ge", 0.4959, 0.2509, 0.3588], ["Ge", 0.509, 0.7541, 0.3572], ["Ge", 0.1264, 0.1236, 0.3129], ["Ge", 0.3736, 0.3764, 0.3129], ["Ge", 0.1264, 0.6236, 0.3129], ["Ge", 0.3736, 0.8764, 0.3129], ["Ge", 0.6264, 0.1236, 0.3129], ["Ge", 0.8736, 0.3764, 0.3129], ["Ge", 0.6264, 0.6236, 0.3129], ["Ge", 0.8736, 0.8764, 0.3129], ["Ge", 0.0014, 0.9986, 0.2672], ["Ge", 0.2486, 0.2514, 0.2672], ["Ge", 0.0014, 0.4986, 0.2672], ["Ge", 0.2486, 0.7514, 0.2672], ["Ge", 0.5014, 0.9986, 0.2672], ["Ge", 0.7486, 0.2514, 0.2672], ["Ge", 0.5014, 0.4986, 0.2672], ["Ge", 0.7486, 0.7514, 0.2672], ["Ge", 0.3736, 0.1236, 0.2225], ["Ge", 0.3736, 0.6236, 0.2225], ["Ge", 0.8736, 0.1236, 0.2225], ["Ge", 0.8736, 0.6236, 0.2225], ["Si", 0.1264, 0.3764, 0.2225], ["Si", 0.1264, 0.8764, 0.2225], ["Si", 0.6264, 0.3764, 0.2225], ["Si", 0.6264, 0.8764, 0.2225], ["Si", 0.2486, 0.9986, 0.1788], ["Si", 0.2486, 0.4986, 0.1788], ["Si", 0.7486, 0.9986, 0.1788], ["Si", 0.7486, 0.4986, 0.1788], ["Ge", 0.0014, 0.2514, 0.1788], ["Ge", 0.0014, 0.7514, 0.1788], ["Ge", 0.5014, 0.2514, 0.1788], ["Ge", 0.5014, 0.7514, 0.1788], ["Ge", 0.1264, 0.1236, 0.1341], ["Ge", 0.3736, 0.3764, 0.1341], ["Ge", 0.1264, 0.6236, 0.1341], ["Ge", 0.3736, 0.8764, 0.1341], ["Ge", 0.6264, 0.1236, 0.1341], ["Ge", 0.8736, 0.3764, 0.1341], ["Ge", 0.6264, 0.6236, 0.1341], ["Ge", 0.8736, 0.8764, 0.1341], ["Ge", 0.9965, 0.0028, 0.0906], ["Ge", 0.2487, 0.2537, 0.0841], ["Ge", 0.9964, 0.5018, 0.0853], ["Ge", 0.2473, 0.7522, 0.0864], ["Ge", 0.4956, 0.998, 0.0883], ["Ge", 0.7488, 0.2567, 0.0879], ["Ge", 0.5011, 0.496, 0.0868], ["Ge", 0.7529, 0.7461, 0.0897], ["Ge", 0.3665, 0.1096, 0.0388], ["Ge", 0.375, 0.6221, 0.0425], ["Ge", 0.8704, 0.124, 0.0458], ["Ge", 0.8628, 0.6226, 0.0386], ["Si", 0.1227, 0.386, 0.0389], ["Si", 0.1118, 0.8805, 0.0454], ["Si", 0.6335, 0.3809, 0.0404], ["Si", 0.6252, 0.8687, 0.0498], ["Si", 0.2074, 0.0062, 0.9964], ["Si", 0.2406, 0.5209, 0.9955], ["Si", 0.7403, 0.9937, 0.0078], ["Si", 0.721, 0.5246, 0.99], ["Ge", 0.0143, 0.2274, 0.9993], ["Ge", 0.9508, 0.7959, 0.0004], ["Ge", 0.5337, 0.2163, 0.0032], ["Ge", 0.5312, 0.727, 0.0017], ["O", 0.1272, 0.1207, 0.9838], ["N", 0.8333, 0.9019, 0.9796], ["O", 0.5995, 0.4134, 0.5884], ["O", 0.074, 0.9316, 0.7819], ["N", 0.0233, 0.9644, 0.5625], ["O", 0.259, 0.958, 0.5542], ["O", 0.4602, 0.6423, 0.7219], ["Hf", 0.084, 0.5984, 0.6695], ["Hf", 0.4454, 0.8645, 0.781], ["N", 0.6531, 0.168, 0.6835], ["Hf", 0.392, 0.6307, 0.8483], ["O", 0.7619, 0.9307, 0.8236], ["Hf", 0.6359, 0.7993, 0.6056], ["O", 0.9649, 0.9062, 0.6948], ["O", 0.343, 0.1815, 0.7152], ["N", 0.621, 0.1128, 0.4649], ["Hf", 0.0667, 0.9667, 0.8471], ["O", 0.3754, 0.6958, 0.5255], ["O", 0.7379, 0.6717, 0.6483], ["Nb", 0.7984, 0.2531, 0.6824], ["Nb", 0.4225, 0.4895, 0.7487], ["Hf", 0.5317, 0.7665, 0.5102], ["Hf", 0.4014, 0.321, 0.5278], ["Nb", 0.2948, 0.0116, 0.6899], ["O", 0.7131, 0.257, 0.8024], ["O", 0.4665, 0.8884, 0.4716], ["O", 0.5125, 0.3647, 0.7273], ["O", 0.3946, 0.3485, 0.6408], ["O", 0.5555, 0.8744, 0.56], ["O", 0.93, 0.4394, 0.7939], ["O", 0.0374, 0.4755, 0.7148], ["O", 0.6029, 0.7497, 0.7815], ["N", 0.3191, 0.7324, 0.7988], ["O", 0.5109, 0.1916, 0.5512], ["Hf", 0.1872, 0.2715, 0.7323], ["Nb", 0.6537, 0.1816, 0.5197], ["Hf", 0.6647, 0.0737, 0.803], ["Nb", 0.6701, 0.7918, 0.8343], ["Hf", 0.6192, 0.9787, 0.6885], ["O", 0.787, 0.7149, 0.8765], ["O", 0.514, 0.1859, 0.8299], ["O", 0.1445, 0.6974, 0.5539], ["O", 0.5692, 0.6388, 0.5877], ["N", 0.9303, 0.0046, 0.8892], ["N", 0.9069, 0.9027, 0.4744], ["Hf", 0.172, 0.7772, 0.7648], ["Hf", 0.1513, 0.8515, 0.5862], ["N", 0.468, 0.4877, 0.8064], ["Hf", 0.8676, 0.8075, 0.6568], ["N", 0.5528, 0.6961, 0.8711], ["N", 0.0858, 0.4895, 0.6162], ["O", 0.8183, 0.338, 0.7317], ["O", 0.4499, 0.0319, 0.903], ["Hf", 0.5896, 0.3675, 0.8327], ["Nb", 0.9291, 0.5587, 0.7497], ["Hf", 0.8541, 0.9248, 0.5396], ["O", 0.1031, 0.8127, 0.8695], ["O", 0.8326, 0.0954, 0.7691], ["N", 0.6431, 0.0875, 0.9798], ["O", 0.2015, 0.695, 0.7069], ["O", 0.4636, 0.8245, 0.9649], ["N", 0.1042, 0.0943, 0.4725], ["O", 0.278, 0.2188, 0.5005], ["O", 0.7228, 0.828, 0.7089], ["Nb", 0.3848, 0.3829, 0.9152], ["O", 0.1729, 0.2169, 0.5798], ["Hf", 0.8419, 0.8637, 0.915], ["O", 0.3647, 0.4597, 0.4819], ["O", 0.7783, 0.2749, 0.4917], ["O", 0.8148, 0.807, 0.5858], ["Nb", 0.3321, 0.1437, 0.8335], ["O", 0.6665, 0.906, 0.9077], ["Hf", 0.8841, 0.1751, 0.8981], ["O", 0.3117, 0.4173, 0.9684], ["Nb", 0.5803, 0.1216, 0.9235], ["Nb", 0.3508, 0.7589, 0.6735], ["Hf", 0.4801, 0.2408, 0.6817], ["O", 0.8017, 0.378, 0.6406], ["O", 0.9919, 0.771, 0.9442], ["O", 0.9171, 0.1426, 0.6825], ["O", 0.7243, 0.9359, 0.6403], ["O", 0.5849, 0.5245, 0.6622], ["O", 0.9474, 0.2507, 0.9491], ["Hf", 0.2583, 0.5771, 0.5198], ["Nb", 0.8854, 0.278, 0.7885], ["O", 0.7201, 0.8032, 0.5029], ["O", 0.5416, 0.9147, 0.8352], ["O", 0.5791, 0.9981, 0.7541], ["O", 0.1885, 0.6245, 0.9646], ["O", 0.708, 0.1721, 0.8864], ["O", 0.1949, 0.0732, 0.861], ["Hf", 0.0048, 0.5855, 0.5724], ["O", 0.3126, 0.5136, 0.8861], ["N", 0.1656, 0.6322, 0.4626], ["O", 0.7204, 0.4743, 0.8483], ["O", 0.775, 0.4754, 0.9448], ["O", 0.3305, 0.7615, 0.8915], ["O", 0.5384, 0.4349, 0.8919], ["O", 0.354, 0.0042, 0.8021], ["O", 0.3282, 0.6217, 0.64], ["O", 0.8305, 0.5544, 0.5772], ["Hf", 0.4536, 0.5101, 0.6114], ["O", 0.4555, 0.0514, 0.6672], ["O", 0.5788, 0.6127, 0.4786], ["O", 0.7613, 0.5824, 0.743], ["N", 0.3241, 0.4487, 0.5672], ["O", 0.5212, 0.8082, 0.6632], ["O", 0.0525, 0.5008, 0.5162], ["O", 0.2698, 0.4352, 0.7407], ["Hf", 0.6442, 0.6682, 0.7071], ["O", 0.5547, 0.3544, 0.4975], ["Nb", 0.7128, 0.5048, 0.6161], ["Hf", 0.4868, 0.8548, 0.9052], ["Hf", 0.152, 0.0849, 0.5382], ["O", 0.2637, 0.2358, 0.7939], ["O", 0.3271, 0.2648, 0.8825], ["N", 0.5005, 0.2557, 0.946], ["Hf", 0.6805, 0.5692, 0.8999], ["O", 0.0265, 0.22, 0.7589], ["O", 0.9338, 0.663, 0.6939], ["O", 0.0286, 0.6729, 0.7752], ["O", 0.9411, 0.2343, 0.8434], ["O", 0.2203, 0.9175, 0.9556], ["O", 0.0235, 0.7305, 0.6235], ["N", 0.264, 0.8826, 0.6451], ["O", 0.1652, 0.2979, 0.6719], ["Hf", 0.2094, 0.3525, 0.6153], ["Hf", 0.9796, 0.0408, 0.7331], ["N", 0.6226, 0.6257, 0.9689], ["Hf", 0.1764, 0.7695, 0.9262], ["O", 0.1509, 0.0761, 0.7119], ["N", 0.3321, 0.8839, 0.7261], ["O", 0.7541, 0.0702, 0.5463]]}, "structure_after_r2scan": {"lattice_angstrom": [[11.229, 0.0, 0.0], [0.0, 11.229, 0.0], [0.0, 0.0, 31.397]], "sites_fractional": [["Ge", 0.0096, 0.9942, 0.4427], ["Ge", 0.2129, 0.2013, 0.4491], ["Ge", 0.0441, 0.5292, 0.4577], ["Ge", 0.2476, 0.7237, 0.4262], ["Ge", 0.5238, 0.0034, 0.4377], ["Ge", 0.7363, 0.2253, 0.4389], ["Ge", 0.5228, 0.4808, 0.4604], ["Ge", 0.7917, 0.8058, 0.4517], ["Ge", 0.3684, 0.1172, 0.4024], ["Ge", 0.4069, 0.607, 0.3999], ["Ge", 0.8847, 0.1188, 0.3982], ["Ge", 0.8781, 0.6277, 0.4135], ["Si", 0.1312, 0.3749, 0.4091], ["Si", 0.1288, 0.8762, 0.3964], ["Si", 0.6255, 0.3772, 0.4025], ["Si", 0.6488, 0.8798, 0.3972], ["Si", 0.2508, 0.9986, 0.3553], ["Si", 0.2518, 0.499, 0.3599], ["Si", 0.7571, 0.0048, 0.354], ["Si", 0.7527, 0.5036, 0.3613], ["Ge", 0.007, 0.2598, 0.359], ["Ge", 0.996, 0.7448, 0.3588], ["Ge", 0.4972, 0.2521, 0.3591], ["Ge", 0.5099, 0.7552, 0.357], ["Ge", 0.1264, 0.1236, 0.3129], ["Ge", 0.3736, 0.3764, 0.3129], ["Ge", 0.1264, 0.6236, 0.3129], ["Ge", 0.3736, 0.8764, 0.3129], ["Ge", 0.6264, 0.1236, 0.3129], ["Ge", 0.8736, 0.3764, 0.3129], ["Ge", 0.6264, 0.6236, 0.3129], ["Ge", 0.8736, 0.8764, 0.3129], ["Ge", 0.0014, 0.9986, 0.2672], ["Ge", 0.2486, 0.2514, 0.2672], ["Ge", 0.0014, 0.4986, 0.2672], ["Ge", 0.2486, 0.7514, 0.2672], ["Ge", 0.5014, 0.9986, 0.2672], ["Ge", 0.7486, 0.2514, 0.2672], ["Ge", 0.5014, 0.4986, 0.2672], ["Ge", 0.7486, 0.7514, 0.2672], ["Ge", 0.3736, 0.1236, 0.2225], ["Ge", 0.3736, 0.6236, 0.2225], ["Ge", 0.8736, 0.1236, 0.2225], ["Ge", 0.8736, 0.6236, 0.2225], ["Si", 0.1264, 0.3764, 0.2225], ["Si", 0.1264, 0.8764, 0.2225], ["Si", 0.6264, 0.3764, 0.2225], ["Si", 0.6264, 0.8764, 0.2225], ["Si", 0.2486, 0.9986, 0.1788], ["Si", 0.2486, 0.4986, 0.1788], ["Si", 0.7486, 0.9986, 0.1788], ["Si", 0.7486, 0.4986, 0.1788], ["Ge", 0.0014, 0.2514, 0.1788], ["Ge", 0.0014, 0.7514, 0.1788], ["Ge", 0.5014, 0.2514, 0.1788], ["Ge", 0.5014, 0.7514, 0.1788], ["Ge", 0.1264, 0.1236, 0.1341], ["Ge", 0.3736, 0.3764, 0.1341], ["Ge", 0.1264, 0.6236, 0.1341], ["Ge", 0.3736, 0.8764, 0.1341], ["Ge", 0.6264, 0.1236, 0.1341], ["Ge", 0.8736, 0.3764, 0.1341], ["Ge", 0.6264, 0.6236, 0.1341], ["Ge", 0.8736, 0.8764, 0.1341], ["Ge", 0.9966, 0.0025, 0.0911], ["Ge", 0.2492, 0.2524, 0.0845], ["Ge", 0.9963, 0.5015, 0.0861], ["Ge", 0.247, 0.7514, 0.0874], ["Ge", 0.4945, 0.9982, 0.0887], ["Ge", 0.7495, 0.2561, 0.0887], ["Ge", 0.5007, 0.4955, 0.0875], ["Ge", 0.7521, 0.7466, 0.0903], ["Ge", 0.3663, 0.109, 0.0382], ["Ge", 0.374, 0.6222, 0.0434], ["Ge", 0.8683, 0.1218, 0.0462], ["Ge", 0.862, 0.6214, 0.0391], ["Si", 0.1211, 0.3838, 0.0397], ["Si", 0.1119, 0.8785, 0.0461], ["Si", 0.6337, 0.3796, 0.041], ["Si", 0.6238, 0.8689, 0.0504], ["Si", 0.2053, 0.0052, 0.9977], ["Si", 0.2405, 0.5184, 0.9976], ["Si", 0.7384, 0.9922, 0.0082], ["Si", 0.7188, 0.524, 0.9917], ["Ge", 0.0126, 0.2255, 0.0008], ["Ge", 0.9491, 0.7953, 0.002], ["Ge", 0.5343, 0.216, 0.0036], ["Ge", 0.5297, 0.7267, 0.0036], ["O", 0.1252, 0.1193, 0.9848], ["N", 0.8322, 0.8999, 0.9803], ["O", 0.5989, 0.4185, 0.5897], ["O", 0.0722, 0.9323, 0.7833], ["N", 0.0234, 0.9653, 0.5628], ["O", 0.2581, 0.9611, 0.5555], ["O", 0.4591, 0.6483, 0.7239], ["Hf", 0.0852, 0.6012, 0.6704], ["Hf", 0.4464, 0.8666, 0.7833], ["N", 0.653, 0.1712, 0.6862], ["Hf", 0.3888, 0.6306, 0.85], ["O", 0.7614, 0.927, 0.8269], ["Hf", 0.6363, 0.8047, 0.6075], ["O", 0.9628, 0.9087, 0.6967], ["O", 0.3413, 0.1858, 0.7169], ["N", 0.6205, 0.1153, 0.4655], ["Hf", 0.0644, 0.9641, 0.8486], ["O", 0.3799, 0.6964, 0.5273], ["O", 0.737, 0.6769, 0.6509], ["Nb", 0.7986, 0.2563, 0.6838], ["Nb", 0.4212, 0.493, 0.7497], ["Hf", 0.5347, 0.7701, 0.51], ["Hf", 0.4041, 0.3229, 0.5287], ["Nb", 0.2942, 0.0155, 0.692], ["O", 0.7126, 0.2577, 0.8042], ["O", 0.4686, 0.8909, 0.4721], ["O", 0.5117, 0.3654, 0.7305], ["O", 0.3961, 0.3524, 0.6427], ["O", 0.558, 0.8753, 0.5608], ["O", 0.9297, 0.4426, 0.7953], ["O", 0.037, 0.4779, 0.7155], ["O", 0.601, 0.7488, 0.785], ["N", 0.3169, 0.7379, 0.8011], ["O", 0.5132, 0.195, 0.5526], ["Hf", 0.1858, 0.2759, 0.7337], ["Nb", 0.6537, 0.1873, 0.5191], ["Hf", 0.6683, 0.0738, 0.8068], ["Nb", 0.6671, 0.7904, 0.8382], ["Hf", 0.6191, 0.9825, 0.6914], ["O", 0.7855, 0.7097, 0.8782], ["O", 0.5107, 0.1903, 0.8331], ["O", 0.1461, 0.699, 0.5547], ["O", 0.5716, 0.6421, 0.591], ["N", 0.9303, 0.0024, 0.8912], ["N", 0.9071, 0.9055, 0.475], ["Hf", 0.171, 0.7798, 0.7664], ["Hf", 0.1512, 0.8539, 0.5865], ["N", 0.4647, 0.4926, 0.8073], ["Hf", 0.87, 0.8091, 0.6573], ["N", 0.5492, 0.6933, 0.8741], ["N", 0.0864, 0.4929, 0.6169], ["O", 0.8172, 0.3384, 0.7338], ["O", 0.4479, 0.0309, 0.9049], ["Hf", 0.5854, 0.3696, 0.8325], ["Nb", 0.9296, 0.5613, 0.7506], ["Hf", 0.852, 0.9282, 0.5397], ["O", 0.1002, 0.811, 0.8712], ["O", 0.8341, 0.0942, 0.773], ["N", 0.6424, 0.0878, 0.9802], ["O", 0.2005, 0.6984, 0.7086], ["O", 0.4611, 0.8255, 0.9672], ["N", 0.1045, 0.0965, 0.4734], ["O", 0.2803, 0.2208, 0.5014], ["O", 0.7181, 0.8318, 0.7127], ["Nb", 0.3816, 0.3812, 0.9167], ["O", 0.17, 0.2196, 0.5807], ["Hf", 0.8424, 0.8593, 0.9162], ["O", 0.3694, 0.4609, 0.4837], ["O", 0.7816, 0.2757, 0.4914], ["O", 0.8141, 0.8133, 0.5876], ["Nb", 0.3295, 0.1455, 0.8353], ["O", 0.6657, 0.8958, 0.9091], ["Hf", 0.883, 0.1713, 0.8994], ["O", 0.3136, 0.4161, 0.9705], ["Nb", 0.5783, 0.1214, 0.924], ["Nb", 0.3504, 0.7639, 0.6753], ["Hf", 0.4798, 0.2447, 0.6839], ["O", 0.7984, 0.3826, 0.6429], ["O", 0.9903, 0.7665, 0.9459], ["O", 0.9168, 0.1449, 0.6847], ["O", 0.725, 0.9383, 0.6437], ["O", 0.5831, 0.5272, 0.6645], ["O", 0.9437, 0.247, 0.9506], ["Hf", 0.2619, 0.5798, 0.5201], ["Nb", 0.8849, 0.2814, 0.7908], ["O", 0.722, 0.8045, 0.5035], ["O", 0.5392, 0.914, 0.8383], ["O", 0.5808, 0.0015, 0.7575], ["O", 0.1886, 0.622, 0.9667], ["O", 0.7081, 0.1583, 0.8851], ["O", 0.1934, 0.0699, 0.8617], ["Hf", 0.0062, 0.5868, 0.5721], ["O", 0.3105, 0.5112, 0.8874], ["N", 0.171, 0.631, 0.4632], ["O", 0.7172, 0.473, 0.8493], ["O", 0.7729, 0.4742, 0.9467], ["O", 0.3275, 0.7595, 0.8938], ["O", 0.5349, 0.433, 0.8921], ["O", 0.3563, 0.0082, 0.8035], ["O", 0.326, 0.6249, 0.6425], ["O", 0.8316, 0.5606, 0.5805], ["Hf", 0.4523, 0.5142, 0.6129], ["O", 0.456, 0.0556, 0.6702], ["O", 0.5819, 0.6134, 0.4804], ["O", 0.7621, 0.5853, 0.7442], ["N", 0.3251, 0.4504, 0.5687], ["O", 0.5189, 0.8139, 0.6647], ["O", 0.0482, 0.5037, 0.5165], ["O", 0.2675, 0.4395, 0.7432], ["Hf", 0.6438, 0.6724, 0.7092], ["O", 0.5588, 0.3558, 0.4988], ["Nb", 0.7108, 0.5103, 0.6177], ["Hf", 0.4825, 0.8534, 0.9076], ["Hf", 0.1511, 0.0875, 0.5387], ["O", 0.2617, 0.2387, 0.7959], ["O", 0.3193, 0.2618, 0.8857], ["N", 0.5023, 0.2578, 0.9461], ["Hf", 0.6776, 0.5647, 0.9016], ["O", 0.0247, 0.2238, 0.7607], ["O", 0.9348, 0.6659, 0.695], ["O", 0.0293, 0.6736, 0.7769], ["O", 0.9397, 0.2373, 0.8458], ["O", 0.2192, 0.9163, 0.9567], ["O", 0.0248, 0.7343, 0.6249], ["N", 0.263, 0.8886, 0.6473], ["O", 0.169, 0.3024, 0.6732], ["Hf", 0.2091, 0.3552, 0.6155], ["Hf", 0.9783, 0.0427, 0.7351], ["N", 0.6199, 0.6242, 0.971], ["Hf", 0.1735, 0.7673, 0.9284], ["O", 0.1503, 0.0788, 0.7146], ["N", 0.3333, 0.887, 0.7278], ["O", 0.7561, 0.0742, 0.5461]]}, "definitions": "The barrier for holes is the channel's valence edge less the insulator's, and that for electrons is the insulator's conduction edge less the channel's. By our own rule, the glass's valence edge passes over one filled level for every 20 anions, which in oxides usually puts it 0.2 to 0.7 eV under the highest, and with nitrogen can put it further. Its conduction edge passes over up to as many empty levels that are spread over fewer than ten atoms.", "run_times": ["r²SCAN and HSE06 on the channel's crystal in our DFT code (8 atoms): 227 s on 16 vCPUs (AMD EPYC).", "melt, quench and vibrations of the glass with PET-MAD, 6 runs (100 atoms): 852 to 2,712 s each on 4 vCPUs (AMD EPYC, Intel Xeon).", "r²SCAN relaxation of the glass in our DFT code, 6 runs (100 atoms): 165 to 1,984 s each on 16 vCPUs (AMD EPYC, Intel Xeon).", "levels of the glass in our DFT code, once with HSE06 and twice with dielectric-dependent PBE0, 6 runs (100 atoms): 348 to 822 s each on 16 vCPUs (AMD EPYC, Intel Xeon).", "melt and quench of the insulator on the channel with PET-MAD, 10 runs (221 atoms): 824 to 1,153 s each on 16 vCPUs (AMD EPYC, Intel Xeon).", "r²SCAN relaxation of the stack in our DFT code, 10 runs (221 atoms): 248 to 1,446 s each on 16 vCPUs (AMD EPYC, Intel Xeon)."]}